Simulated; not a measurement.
{"formula": "VOF", "space_group": "P2/m", "property": "band gap", "method": {"name": "HSE06, without phonons or spin–orbit coupling", "program": "dft", "known_error": "In our tests on seven magnetic oxides of Ti or V, HSE06's gap was 0.9 to 2.2 eV wider than the measured one."}, "notes": ["The least direct gap is taken within one spin.", "HSE06's band edges were sought on its k-mesh, at points where the ground state's bands lie at or near their edges, and where its own levels pointed to a narrower gap. So a place that symmetry doesn't fix is usually taken from those bands, and is only rough.", "HSE06 can hold up moments and open a false gap in a compound that is really a metal, as many with one d electron or a mixed valence are.", "Coordinates of k are in the reciprocal axes of the conventional cell.", "The remaining notes are on the crystal's structure and ground state.", "r²SCAN+U can choose the wrong magnetic order, or give one to a crystal that really has none."], "values": {"band_gap_eV": 1.68, "gap_type": "indirect", "valence_top_at": "zone-boundary point k = (0, 0.5, 0)", "conduction_bottom_at": "zone-boundary point k = (0.5, 0, −0.5)", "least_direct_gap_eV": 2.21, "least_direct_gap_at": "near k = (0, 0.42, 0)", "sizes_of_the_largest_moments_within_atomic_spheres_μB": {"V": 1.58}}, "structure": {"cell": {"a": 4.645, "b": 3.043, "c": 13.979, "beta": 91.5}, "sites": [["V", "1a", 0, 0, 0], ["V", "1h", 0.5, 0.5, 0.5], ["V", "2m", 0.0261, 0, 0.333], ["V", "2n", 0.43, 0.5, 0.8328], ["O", "2m", 0.2627, 0, 0.7667], ["O", "2m", 0.3121, 0, 0.433], ["O", "2n", 0.1888, 0.5, 0.9359], ["F", "2m", 0.3153, 0, 0.1063], ["F", "2n", 0.1806, 0.5, 0.6012], ["F", "2n", 0.2314, 0.5, 0.2664]], "relaxed_in": "r²SCAN+U (U = 1 eV on V)", "starting_structure": "a calculated one from the Materials Project"}, "ground_state": {"method": "r²SCAN+U", "program": "dft", "energy_above_hull_meV_per_atom": 44, "band_gap_eV": 0.23, "magnetic_order": "ferromagnetic"}, "notes_on_the_results": {"notes": ["Both edges belong to the majority spin.", "The remaining notes are on the crystal's structure and ground state.", "The crystal lies 44 meV per atom above another structure of this formula, one from our own calculations in space group Pmn2_1."]}, "run_times": {"this_property": ["HSE06 single point with band energies, 3 runs (18 atoms, 50 k-points, spin-polarised): from 1.7 min (bands at 9 k-points) to 2.6 min (bands at 10 k-points) on 16 vCPUs (Intel Xeon), summing to 6.0 min."]}}